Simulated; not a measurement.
{"formula": "YBiTe3", "space_group": "R3m", "property": "electronic permittivity and Born charges", "method": {"name": "HSE06 perturbation theory, with the ions held, on the structure from r²SCAN+rVV10", "program": "dft", "known_error": "In our tests of HSE06 on 19 crystals without moments, the electronic permittivity was typically 2% from the measured one, and at worst 35% too low."}, "notes": ["The indices and the reflectance, at normal incidence, hold well below the gap and above the vibrations, and the polarisability is by Clausius and Mossotti's relation. A single permittivity is a mean over directions, and the single index and the reflectance follow from the mean electronic permittivity. The principal indices are listed lowest first, and the birefringence is their spread.", "Tensors have x along a and y in the plane of a and b, and a Born tensor is that of the atom at its site's listed position, with a row for each direction of the field. An element's sites are numbered in the structure's order.", "The structure's stability wasn't tested in HSE06.", "The remaining notes are on the crystal's structure and ground state.", "The ground state's two gaps alone don't show whether spin–orbit coupling has inverted the bands.", "Without spin–orbit coupling, the gap in r²SCAN+rVV10 of a compound of Pb, Bi or Po can be far wider than the real one, as it is in PbTe and Bi₂Te₃.", "With spin–orbit coupling a gap in r²SCAN+rVV10 is usually too narrow, unless the bands are inverted, so it needn't be nearer the real one than the gap without."], "caution": "Some of these results are doubtful; see the notes after them.", "values": {"electronic_permittivity": 12.6, "refractive_index": 3.55, "principal_refractive_indices": [3.203, 3.71, 3.71], "birefringence": 0.507, "reflectance_below_the_gap": 0.314, "electronic_polarisability_Å3_per_formula_unit": 32.7, "electronic_permittivity_tensor": [[13.8, 0, 0], [0, 13.8, 0], [0, 0, 10.3]], "born_charges_e": [{"site": "Y", "mean": 3.73, "tensor": [[4.23, 0, 0], [0, 4.23, 0], [0, 0, 2.73]]}, {"site": "Bi", "mean": 4.49, "tensor": [[5.75, 0, 0], [0, 5.75, 0], [0, 0, 1.98]]}, {"site": "Te1", "mean": -2.82, "tensor": [[-2.97, 0, 0], [0, -2.97, 0], [0, 0, -2.52]]}, {"site": "Te2", "mean": -3.69, "tensor": [[-4.07, 0, 0], [0, -4.07, 0], [0, 0, -2.94]]}, {"site": "Te3", "mean": -1.72, "tensor": [[-2.95, 0, 0], [0, -2.95, 0], [0, 0, 0.75]]}]}, "structure": {"cell": {"a": 4.367, "c": 31.336}, "sites": [["Y", "3a", 0, 0, 0], ["Bi", "3a", 0, 0, 0.2024], ["Te", "3a", 0, 0, 0.385], ["Te", "3a", 0, 0, 0.6053], ["Te", "3a", 0, 0, 0.8155]], "relaxed_in": "r²SCAN+rVV10", "starting_structure": "a calculated one from the Materials Project"}, "ground_state": {"method": "r²SCAN+rVV10", "program": "dft", "energy_above_hull_meV_per_atom": 26, "magnetic_order": "none"}, "notes_on_the_results": {"notes": ["Those differ slightly, which adds to the error of any difference between the runs, and can by itself fail a check.", "The field's first k-mesh was too coarse, so HSE06's response is from a finer one.", "Where the gap without exact exchange is narrow or closed, as it is here, HSE06's electronic permittivity can be far off. In our test on PbS, as HSE06 relaxed it, it was 24% too low.", "Spin–orbit coupling more than halves the gap in r²SCAN+rVV10, so these values, which leave it out, may be far off."]}, "run_times": {"this_property": ["HSE06 single point (5 atoms, 50 k-points): 11 s on 16 vCPUs (AMD EPYC).", "HSE06 DFPT permittivity and Born charges with their ground state (5 atoms, 50 k-points): 6.7 min on 16 vCPUs (AMD EPYC).", "r²SCAN DFPT permittivity and Born charges with their ground state (5 atoms, 50 k-points): 84 s on 4 vCPUs (AMD EPYC).", "r²SCAN DFPT permittivity and Born charges with their ground state (5 atoms, 144 k-points, further k-points of its own for the field's response): 56 s on 4 vCPUs (AMD EPYC).", "HSE06 DFPT permittivity and Born charges with their ground state (5 atoms, 256 k-points, further k-points of its own for the field's response): 1.9 min on 32 vCPUs (AMD EPYC).", "Together these used 3.0 vCPU-hours."]}}